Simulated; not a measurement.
{"material": "amorphous Si₉₃H₇ at 2.280 g/cm³", "family": "covalent amorphous films", "design": {"base": "Si", "second": "H", "second_percent": 7, "third": null, "third_percent": 0, "fourth": null, "fourth_percent": 0, "packing": 99}, "nominal_atomic_percent": {"H": 7.0, "Si": 93.0}, "method": "One cell of this glass, which learned potentials quenched from the melt and DFT then relaxed. One cell's values scatter about the glass's. Springs hindered gas molecules from forming while it was hot, and where there is Si they also hinder any O from bonding to C or H. The density is an input. So fast a quench leaves far more dangling bonds than a real film has, and the composition may really crystallise or unmix. VASP then calculated the cells in r²SCAN+rVV10 at one k-point, without spin. A cell counts as relaxed if no force is over 0.15 eV/Å. A learned potential proposes how the ions follow a strain or a field, and directions in which it slides are pinned. That can leave one cell's modulus a fifth too high. The moduli are Voigt's averages, an upper bound. Neighbours are counted within 0.4 Å of the sum of their covalent radii but not across four-membered rings, and their means are over the atoms other than hydrogen. The mean bond length averages each kind of bond's median, and leaves out bonds to hydrogen. The formation energy is from the elements' crystals and molecules, whose runs had their own cutoff and k-meshes, with no correction. The electrons' responses are plain r²SCAN's. The spectrum is of independent electrons on a finer mesh, with the empty bands raised by HSE06's shift. The index is at 633 nm, from ε∞ in a finite field, with that spectrum's dispersion. A defect's absorption can pull a cell's index below √ε∞.", "check_against_measurements": {"summary": "Against measurements on deposited films, at their measured densities, this method's mean error, and its root-mean-square error in a change, were: Young's modulus 15% high and 31% (9 cases, and 4 with no value); index 31% high and 76% (10 cases, and 7 with no value); dielectric constant κ 4% low and 23% (13 cases, and 1 with no value). Over amorphous materials of all sorts, they were 1% high and 2% for 50 bond lengths, and 1% high and 13% for 53 coordination numbers. The index did no better than predicting no change. No formation energy or thermal conductivity was compared.", "properties": {"Young's modulus": {"bar": "missed, with an error in a change of 31%, against a bar of 22% and 143% for predicting no change", "least_change_taken_as_resolved": "37%"}, "dielectric constant κ": {"bar": "missed, with an error in a change of 23%, against a bar of 15% and 40% for predicting no change", "least_change_taken_as_resolved": "27%"}, "mean bond length": {"bar": "missed, with an error in a change of 2.7% among films, against a bar of 2% and 22% for predicting no change", "least_change_taken_as_resolved": "4%"}, "mean coordination number": {"bar": "missed, with an error in a change of 13% (15% among films), against a bar of 10% and 69% for predicting no change", "least_change_taken_as_resolved": "17%"}}, "failed": {"refractive index": "an error in a change of 76%, against a bar of 3.5% and 18% for predicting no change"}}, "atoms_in_the_cell": {"H": 8, "Si": 100}, "density_g_per_cm3": 2.28, "youngs_modulus_gpa": 110.13, "mean_coordination": 3.98, "mean_bond_length_angstrom": 2.349, "formation_energy_ev_per_atom": 0.257, "pressure_gpa": 1.043, "bulk_modulus_gpa": 73.572, "shear_modulus_gpa": 44.034, "failures": [], "structure_from_the_learned_potential": {"cubic_cell_side_angstrom": 12.706, "positions_angstrom": {"H": [[6.348, 4.575, 5.834], [8.344, 5.726, 3.017], [6.492, 6.771, 11.177], [7.456, 3.748, 3.632], [5.173, 2.102, 4.991], [6.92, 0.213, 1.041], [9.362, 6.409, 1.186], [5.872, 2.112, 2.813]], "Si": [[6.093, 9.628, 11.328], [10.972, 5.552, 10.754], [11.729, 3.914, 7.973], [12.573, 5.063, 3.873], [0.59, 10.625, 3.843], [8.925, 1.192, 12.258], [3.846, 5.896, 0.063], [8.748, 3.099, 3.274], [2.716, 6.015, 8.185], [11.387, 10.706, 12.569], [9.137, 9.685, 10.127], [4.899, 6.96, 5.519], [10.313, 8.367, 3.053], [3.114, 12.411, 4.787], [3.493, 8.806, 5.965], [0.974, 7.818, 11.881], [10.224, 12.437, 0.86], [11.574, 6.23, 8.552], [3.875, 9.87, 11.926], [0.947, 0.725, 8.466], [9.609, 10.149, 4.388], [3.426, 9.3, 2.055], [11.201, 2.629, 6.052], [12.701, 8.526, 3.036], [0.849, 7.403, 8.394], [10.04, 7.6, 7.353], [0.924, 11.098, 0.17], [6.833, 9.799, 7.268], [11.982, 3.397, 11.318], [2.612, 0.015, 9.9], [6.42, 11.712, 1.759], [1.254, 8.315, 6.326], [10.1, 12.123, 3.222], [8.132, 2.644, 7.626], [9.321, 5.914, 5.836], [5.809, 0.432, 7.581], [2.754, 4.205, 9.638], [10.588, 1.601, 10.589], [11.485, 12.588, 9.238], [7.321, 10.094, 4.979], [1.511, 3.459, 4.519], [4.211, 11.321, 1.172], [6.606, 8.029, 4.196], [4.367, 7.177, 1.916], [2.045, 4.629, 0.862], [6.555, 7.841, 1.872], [1.51, 0.538, 0.802], [3.453, 6.14, 3.808], [5.397, 4.276, 11.954], [1.648, 3.482, 11.554], [7.51, 4.739, 6.754], [4.123, 7.681, 9.141], [7.122, 9.757, 0.718], [12.058, 1.194, 1.33], [8.149, 8.335, 8.543], [3.126, 0.349, 2.473], [11.372, 3.372, 0.859], [6.409, 11.648, 10.31], [7.687, 4.581, 12.36], [5.158, 0.66, 5.355], [2.564, 4.093, 6.582], [8.779, 8.707, 12.185], [11.779, 6.755, 12.634], [5.149, 4.011, 9.64], [2.772, 1.447, 11.745], [6.735, 1.047, 11.269], [6.385, 2.091, 9.112], [8.612, 0.906, 4.142], [1.27, 12.51, 6.357], [12.579, 5.227, 1.547], [7.593, 11.736, 8.3], [0.283, 1.502, 5.076], [12.315, 0.07, 3.376], [9.029, 3.13, 0.923], [1.152, 6.969, 4.375], [6.72, 12.195, 4.061], [9.794, 3.158, 9.105], [2.924, 10.183, 4.173], [0.166, 10.393, 6.103], [3.106, 3.928, 2.856], [9.382, 1.174, 6.312], [9.842, 11.981, 7.623], [10.461, 4.265, 4.605], [11.326, 10.449, 10.255], [6.879, 5.471, 8.864], [4.555, 2.178, 2.131], [6.33, 7.564, 9.903], [3.23, 7.617, 11.349], [4.512, 9.673, 7.871], [10.597, 9.965, 6.522], [4.493, 11.802, 8.896], [8.74, 4.852, 10.3], [4.916, 2.071, 12.51], [0.56, 9.117, 9.998], [10.675, 8.674, 0.751], [2.007, 10.727, 10.844], [8.07, 6.684, 0.492], [1.233, 3.076, 8.221], [8.628, 6.892, 3.891], [1.29, 9.034, 1.154]]}}, "structure_relaxed_by_dft": {"cubic_cell_side_angstrom": 12.706, "positions_angstrom": {"H": [[6.432, 4.588, 5.792], [8.342, 5.737, 3.063], [6.508, 6.754, 11.189], [7.462, 3.785, 3.64], [5.136, 2.161, 4.919], [6.897, 0.192, 1.014], [9.451, 6.268, 1.241], [5.935, 2.06, 2.777]], "Si": [[6.136, 9.735, 11.293], [10.978, 5.56, 10.785], [11.701, 3.934, 7.982], [12.6, 5.048, 3.888], [0.576, 10.606, 3.847], [8.924, 1.171, 12.255], [3.818, 5.904, 0.064], [8.752, 3.122, 3.28], [2.683, 6.057, 8.269], [11.393, 10.682, 12.577], [9.097, 9.629, 10.147], [4.938, 6.923, 5.569], [10.304, 8.371, 3.064], [3.143, 12.403, 4.754], [3.495, 8.765, 5.963], [1.005, 7.822, 11.894], [10.212, 12.411, 0.857], [11.544, 6.238, 8.58], [3.908, 9.942, 11.831], [0.9, 0.711, 8.437], [9.585, 10.155, 4.396], [3.438, 9.274, 2.14], [11.206, 2.606, 6.072], [12.696, 8.505, 3.044], [0.798, 7.424, 8.386], [10.024, 7.615, 7.374], [0.934, 11.074, 0.165], [6.788, 9.818, 7.259], [12.001, 3.392, 11.321], [2.58, 0.048, 9.874], [6.451, 11.677, 1.749], [1.248, 8.324, 6.329], [10.069, 12.118, 3.219], [8.154, 2.654, 7.602], [9.377, 5.933, 5.827], [5.771, 0.485, 7.532], [2.78, 4.197, 9.649], [10.602, 1.592, 10.603], [11.455, 12.561, 9.243], [7.297, 10.104, 4.969], [1.523, 3.373, 4.451], [4.234, 11.241, 1.179], [6.578, 8.045, 4.175], [4.385, 7.172, 1.914], [2.066, 4.573, 0.887], [6.573, 7.829, 1.853], [1.529, 0.52, 0.77], [3.495, 6.142, 3.824], [5.393, 4.31, 11.967], [1.667, 3.45, 11.573], [7.577, 4.749, 6.732], [4.119, 7.726, 9.166], [7.158, 9.735, 0.689], [12.075, 1.158, 1.306], [8.093, 8.326, 8.516], [3.156, 0.318, 2.431], [11.392, 3.346, 0.863], [6.329, 11.734, 10.226], [7.682, 4.584, 12.39], [5.157, 0.718, 5.307], [2.063, 4.328, 6.571], [8.816, 8.62, 12.206], [11.831, 6.729, 12.657], [5.192, 4.073, 9.646], [2.808, 1.434, 11.73], [6.736, 1.085, 11.231], [6.395, 2.136, 9.073], [8.608, 0.923, 4.134], [1.298, 12.482, 6.349], [12.614, 5.187, 1.558], [7.547, 11.772, 8.256], [0.258, 1.451, 5.08], [12.296, 0.032, 3.36], [9.04, 3.118, 0.922], [1.177, 6.954, 4.379], [6.714, 12.206, 4.048], [9.768, 3.147, 9.137], [2.919, 10.162, 4.217], [0.16, 10.402, 6.102], [3.176, 3.91, 2.868], [9.376, 1.151, 6.309], [9.81, 11.971, 7.642], [10.491, 4.253, 4.62], [11.294, 10.406, 10.257], [6.955, 5.527, 8.835], [4.602, 2.15, 2.114], [6.307, 7.633, 9.984], [3.259, 7.676, 11.395], [4.471, 9.694, 7.86], [10.586, 9.975, 6.533], [4.416, 11.854, 8.808], [8.747, 4.865, 10.334], [4.937, 2.096, 12.491], [0.549, 9.11, 10.012], [10.712, 8.644, 0.759], [1.996, 10.747, 10.811], [8.157, 6.643, 0.581], [1.196, 3.059, 8.308], [8.616, 6.919, 3.929], [1.315, 9.028, 1.175]]}}, "run_times": ["melt and quenches on learned NEPs in LAMMPS, and an anneal on PET-MAD-S 1.6, 6 runs (102 to 108 atoms): 4,293 to 7,049 s each on 4 vCPUs (AMD EPYC).", "r²SCAN+rVV10 relaxation in VASP, 6 runs (102 to 108 atoms): 236 to 539 s each on 16 vCPUs (AMD EPYC, Intel Xeon).", "r²SCAN response to a field in VASP, 2 runs (102 to 107 atoms): 678 to 1,486 s each on 16 vCPUs (AMD EPYC, Intel Xeon).", "r²SCAN+rVV10 force constants in VASP, 2 runs (102 to 107 atoms): 411 to 452 s each on 16 vCPUs (AMD EPYC).", "r²SCAN+rVV10 elastic constants in VASP, 6 runs (102 to 108 atoms): 392 to 953 s each on 16 vCPUs (AMD EPYC, Intel Xeon).", "HSE06 levels in VASP, 4 runs (102 to 107 atoms): 60 to 134 s each on 16 vCPUs (AMD EPYC, Intel Xeon).", "r²SCAN optical spectrum in VASP, 4 runs (102 to 107 atoms): 237 to 341 s each on 16 vCPUs (AMD EPYC, Intel Xeon).", "r²SCAN response to a field in VASP, with no result, 2 runs: 27 to 77 s each on 16 vCPUs (AMD EPYC, Intel Xeon)."]}